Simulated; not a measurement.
{"formula": "Ru3Sn7", "space_group": "Im-3m", "property": "relaxed structure and ground state", "method": {"name": "BLYP", "program": "dft", "in_general": "The crystal is relaxed with density functional theory in a plane-wave PAW code, using BLYP, a GGA functional, with spin. DFT starts from a learned potential's guess (PET-MAD or PET-OMat) where that lies near the starting structure, and from the starting structure too where the guess goes far. A few collinear magnetic orders are tried wherever a moment survives, and the relaxation keeps the starting symmetry unless such an order lowers it. All this is at 0 K, for perfectly ordered crystals, without zero-point energy, spin–orbit coupling, a Hubbard U or long-range dispersion forces."}, "structure": {"cell": {"a": 9.682}, "sites": [["Ru", "12e", 0.3449, 0, 0], ["Sn", "12d", 0.25, 0, 0.5], ["Sn", "16f", 0.1605, 0.1605, 0.1605]], "relaxed_in": "BLYP", "starting_structure": "a measured one from the Crystallography Open Database", "before_relaxation": {"space_group": "Im-3m", "cell": {"a": 9.353}, "sites": [["Ru", "12e", 0.3451, 0, 0], ["Sn", "12d", 0.25, 0, 0.5], ["Sn", "16f", 0.1611, 0.1611, 0.1611]]}}, "values": {"volume_Å3_per_atom": 22.69, "density_g_per_cm3": 8.3, "formation_energy_eV_per_atom": 0.005, "band_gap_eV": 0.0, "magnetic_order": "none"}, "measured": ["Measured at an unlisted temperature: a = 9.353 Å (Eriksson and Lanner, Acta Crystallographica E, 2001; COD 2200583). The relaxed volume is 10.9% larger. In the measured cell, the relaxed fractional coordinates put every atom within 0.01 Å of its measured place."], "notes_on_the_results": {"notes": ["Relaxed Ru₃Sn₇: space group Im-3m, 20 atoms in the primitive cell, 22.69 Å³ per atom, 8.30 g/cm³", "Neighbours: Ru has 8 Sn (4 at 2.83 and 4 at 2.85 Å) and 1 Ru at 3.00 Å. Sn1 has 4 Ru at 2.85 Å and 4 Sn at 3.42 Å. Sn2 has 3 Ru at 2.83 Å and 4 Sn (1 at 3.00 and 3 at 3.11 Å).", "Formation energy: 0.005 eV per atom, from hcp Ru (space group P6_3/mmc) and grey Sn (space group Fd-3m).", "Magnetism: no moments. No lower state came from starting with parallel spins.", "Band gap (BLYP): none, so it is a metal. The density of states at the Fermi level, averaged over about 0.1 eV, is 0.45 per eV per atom."]}, "run_times": {"this_calculation": ["BLYP single point, 5 runs (20 atoms): from 13 s (5×5×5 k-mesh, light settings) to 30 s (6×6×6 k-mesh) on 4 vCPUs (Intel Xeon), summing to 1.7 min.", "BLYP relaxation (20 atoms, 4×4×4 k-mesh, 5 steps): 26 s on 4 vCPUs (Intel Xeon).", "BLYP relaxation (20 atoms, 5×5×5 k-mesh, 3 steps): 22 s on 16 vCPUs (Intel Xeon).", "BLYP single point with band energies (20 atoms, 5×5×5 k-mesh, bands at 29 k-points): 30 s on 4 vCPUs (Intel Xeon).", "Together these used 16 vCPU-minutes."]}}